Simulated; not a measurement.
{"formula": "WRhPd", "space_group": "Cmcm", "property": "electric field gradients and quadrupole couplings", "method": {"name": "r²SCAN", "program": "our DFT code", "known_error": "In our tests on 74 crystals, 83 quadrupole couplings of various elements lay typically 10% from the measured ones, and within 25% four times in five, though small ones can be far off."}, "notes": ["The gradients are for atoms at rest. Vzz is the tensor's principal value of largest size. A coupling is the size of eQVzz/h, for the isotope's tabulated quadrupole moment Q (Stone, IAEA, INDC(NDS)-0833, 2021).", "Spin–orbit coupling is left out, which can move the gradients at and beside W. In our tests it moved some heavy elements' by next to nothing, and Bi's in Bi₂Se₃ by over half.", "The gradient at Pd is what is left of large parts that cancel. In our repeats of gradients over 0.3 × 10²¹ V/m² that passed our other checks, our DFT code's and VASP's sizes differed by over a quarter at 3 of 36 sites of Pd and 12 of 55 of Pt.", "We haven't compared a gradient at W with measurement, so the known error doesn't cover it."], "caution": "Some of these results are doubtful; see the notes after them.", "structure": {"cell": {"a": 2.751, "b": 14.336, "c": 4.427}, "sites": [["W", "4c", 0, 0.1084, 0.25], ["Rh", "4c", 0, 0.4461, 0.25], ["Pd", "4c", 0, 0.7768, 0.25]], "relaxed_in": "r²SCAN", "starting_structure": "a calculated one from the Alexandria database"}, "values": {"sites": {"W": {"Vzz_1e21_V_per_m2": 4.46, "asymmetry": 0.08}, "Rh": {"Vzz_1e21_V_per_m2": 4.44, "asymmetry": 0.87}, "Pd": {"Vzz_1e21_V_per_m2": -4.25, "asymmetry": 0.56, "Vzz_axis": "along a (towards a neighbouring Pd)", "isotope": "105Pd", "quadrupole_coupling_size_MHz": 67.8, "highest_NQR_line_MHz": 19.3}}}, "ground_state": {"method": "r²SCAN", "program": "our DFT code", "energy_above_hull_meV_per_atom": 15, "magnetic_order": "none"}, "notes_on_the_results": {"notes": ["By Löwdin's projections, Pd's d orbitals hold 9.21 electrons, and dxy + dx²−y² − (dxz + dyz)/2 − dz² is −0.10, with z along the axis of Vzz. These counts move charge from anions to cations, so they compare only between sites with like neighbours, and to about 0.03 electron. A positive imbalance makes Vzz more positive, but uneven p orbitals, which aren't counted, often outweigh it.", "At W and Rh, a coarser mesh of k-points may change the gradient by up to a quarter, or by 0.04 × 10²¹ V/m² where it is small.", "Where the asymmetry is near 1, Vzz's sign and axis say little."]}, "run_times": {"this_property": ["Our DFT code, r²SCAN single point with electric field gradients, 2 runs (6 atoms): 10 s (2,304 k-points) and 21 s (4,680 k-points) on 16 vCPUs (AMD EPYC).", "Our DFT code, r²SCAN single point (6 atoms, 1,080 k-points): 26 s on 4 vCPUs (AMD EPYC).", "Together these used 10 vCPU-minutes."]}}